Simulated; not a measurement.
{"formula": "Ca3CdF8", "space_group": "Pm-3m", "property": "spin–orbit splittings at the band edges", "method": {"name": "r²SCAN with spin–orbit coupling", "program": "dft", "known_error": "In our tests on 11 semiconductors with no atom heavier than tellurium, r²SCAN's split-off energies were typically 5% under the measured ones (in Carrier and Wei, arXiv:cond-mat/0403409), while its gaps are usually too narrow, and its spin splittings have had only one test against measurement (Sakano et al., arXiv:1205.3005)."}, "notes": ["The bands, and so the gap, were made self-consistent with spin–orbit coupling, with no atom moved.", "The crystal has an inversion, which with time reversal keeps every level twofold, so no band's spins are split.", "The remaining notes are on the crystal's structure and ground state.", "The gap of a halide in r²SCAN is typically 25 to 35% too narrow, by our tests."], "values": {"r²SCAN_gap_without_the_coupling_eV": 5.89, "r²SCAN_gap_with_the_coupling_eV": 5.89, "valence_top_at": "X", "conduction_bottom_at": "Γ", "valence_spin_splitting_meV": 0, "valence_spin_splitting_coefficient_α_eV_Å": 0, "conduction_spin_splitting_meV": 0, "conduction_spin_splitting_coefficient_α_eV_Å": 0}, "structure": {"cell": {"a": 5.427}, "sites": [["Ca", "3c", 0, 0.5, 0.5], ["Cd", "1a", 0, 0, 0], ["F", "8g", 0.2496, 0.2496, 0.2496]], "relaxed_in": "r²SCAN", "starting_structure": "a calculated one from the Alexandria database"}, "ground_state": {"method": "r²SCAN", "program": "dft", "energy_above_hull_meV_per_atom": 2, "magnetic_order": "none"}, "notes_on_the_results": {"notes": ["Without the coupling, neither edge is a threefold level that lies clear of the other bands, so no split-off energy is given."]}, "run_times": {"this_property": ["r²SCAN+SOC single point with band energies (12 atoms, 54 k-points, with a search for the band edges over many further k-points): 7 s on 16 vCPUs (Intel Xeon)."]}}